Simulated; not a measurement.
{"formula": "TlHgI", "space_group": "P4/nmm", "property": "band gap", "method": {"name": "HSE06, without phonons or spin–orbit coupling, but for the values that name the coupling", "program": "dft", "known_error": "In our tests on 27 semiconductors to which it gave under 1 eV, HSE06 missed the measured gap by 0.2 eV on average."}, "notes": ["The change that spin–orbit coupling makes to the gap is from HSE06 made self-consistent with it.", "In our tests on five halides of Tl or Pb, HSE06's gap with the coupling was 0.4 to 1.0 eV narrower than the measured one."], "caution": "The crystal's structure or ground state is in some doubt; see the notes after the results.", "structure": {"origin_choice": 2, "cell": {"a": 4.813, "c": 8.974}, "sites": [["Tl", "2c", 0.25, 0.25, 0.2836], ["Hg", "2a", 0.75, 0.25, 0], ["I", "2c", 0.25, 0.25, 0.6543]], "relaxed_in": "r²SCAN+rVV10", "starting_structure": "a calculated one from the Alexandria database"}, "values": {"band_gap_eV": 0.46, "gap_type": "indirect", "valence_top_at": "Z", "conduction_bottom_at": "A", "least_direct_gap_eV": 1.56, "least_direct_gap_at": "Γ", "band_gap_with_spin_orbit_eV": 0.34, "least_direct_gap_with_spin_orbit_eV": 1.35}, "ground_state": {"method": "r²SCAN+rVV10", "program": "dft", "energy_above_hull_meV_per_atom": 37, "band_gap_eV": 0.54, "band_gap_with_spin_orbit_eV": 0.41, "magnetic_order": "none"}, "notes_on_the_results": {"notes": ["The remaining notes are on the crystal's structure and ground state.", "The crystal's strongest bonds, judged by their lengths, formed layers before its relaxation, and now form a three-dimensional network."]}, "run_times": {"this_property": ["HSE06 single point (6 atoms, 64 k-points): 54 s on 16 vCPUs (Intel Xeon).", "HSE06 single point with band energies (6 atoms, 18 k-points, bands at 1 k-point): 7 s on 16 vCPUs (Intel Xeon).", "HSE06+SOC single point with band energies (6 atoms, 18 k-points, bands at 1 k-point): 47 s on 16 vCPUs (AMD EPYC).", "Together these used 29 vCPU-minutes."]}}